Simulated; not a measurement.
{"material": "amorphous In₁₉Si₁₇Se₆₄", "nominal_atomic_percent": {"In": 19.0, "Se": 64.0, "Si": 17.0}, "how_its_cells_were_made": "A learned potential (a NEP) cooled 6 melts of about 100 atoms (starting temperature 1200 K) at 0.7 K/ps, under 0.3 GPa, and another, PET-MAD, annealed them. VASP, in r²SCAN+rVV10 without spin, then relaxed each glass's atoms and volume at 0 K. The melts were cooled under a load, which was chosen to bring six trial glasses near their measured densities. So fast a quench leaves more disorder than a real glass has, and the composition may really crystallise or unmix.", "cells": 6, "density": {"method": "The volume that VASP's r²SCAN+rVV10 gave after the learned potential's quench.", "known_error": "It was about 4% under the measured density in 32 chalcogenide glasses and films.", "g_per_cm3": 4.29}, "thermal_conductivity": {"method": "Calculated by the harmonic theory of Allen and Feldman, in r²SCAN+rVV10 without spin, by our plane-wave PAW DFT code. That relaxed each cell's atoms again at its volume, to 0.003 eV/Å, and found its force constants by perturbation theory, at 300 eV and Γ. They were interpolated to 4×4×4 wavevectors, with the long-ranged forces of the Born charges. A mode's diffusivity sums its couplings to the others by the heat flux, and we gave that sum's delta function a Gaussian's standard deviation of 0.45 to 0.47 meV, which is four spacings of the lower half of the modes. The modes have Bose–Einstein statistics, and the structure is frozen at every temperature. Anharmonicity, the long free paths of sound waves, any electrons' heat and a film's interfaces are left out.", "known_error": "It usually reads low, and it failed its check on changes. For about 35 chalcogenide glasses and films at room temperature, it gave a median of about 0.75 of the measured value, and 0.6 to 1.15 for eight in ten. Most bulk selenides read about 0.7, as did Ge₂Sb₂Te₅, the best-measured film, while one laboratory's films and two Te-rich glasses mostly read high. It followed the changes among bulk Ge–Ga–Se glasses, but among like tellurides it did worse than assuming none. Other temperatures are unchecked, and many such glasses soften or crystallise below 600 K.", "numerical_tests": "In tests on about ten chalcogenide cells, another k-point moved the value at 300 K by up to 4%, and the recommended 500 eV by about 1% at most. Leaving out the Born charges' forces lowered it by 2 to 6%. VASP's force constants, with our own sum, gave 7% more in one cell. Twice the atoms moved GeSe₂'s by −1 ± 3%.", "at_300_k_w_per_m_k": 0.161, "its_standard_error_over_the_cells": 0.002, "by_cell_at_300_k_w_per_m_k": {"1": 0.16, "2": 0.161, "3": 0.157, "4": 0.165, "5": 0.155, "6": 0.17}, "thermal_diffusivity_at_300_k_mm2_per_s": 0.126, "by_temperature_w_per_m_k": {"100 K": 0.139, "150 K": 0.151, "200 K": 0.156, "250 K": 0.16, "300 K": 0.161, "400 K": 0.163, "500 K": 0.164, "600 K": 0.165}}, "minimum_thermal_conductivity": {"method": "Cahill and Pohl's formula, for comparison, with the speeds of sound from Voigt's averages of VASP's r²SCAN+rVV10 elastic constants. For those a learned potential proposed how the ions follow a strain.", "known_error": "It reads high. For about 35 chalcogenides, the value at 300 K was a median 1.3 times the measured one, and 1.1 to 2.1 for eight in ten. Such cells' Young's moduli average about 14% under the measured ones, so the speeds are probably a little low.", "longitudinal_and_transverse_speeds_km_per_s": [2.48, 1.36], "at_300_k_w_per_m_k": 0.3, "at_high_temperature_w_per_m_k": 0.3}, "thermodynamics": {"method": "Our harmonic sums over the same r²SCAN+rVV10 modes of our DFT code, at constant volume.", "known_error": "They weren't checked against measurements. They leave out anharmonicity, expansion, the glass transition and the configurational entropy.", "heat_capacity_j_per_g_k": {"100 K": 0.209, "150 K": 0.252, "200 K": 0.276, "250 K": 0.29, "300 K": 0.299, "400 K": 0.309, "500 K": 0.314, "600 K": 0.317}, "vibrational_entropy_at_300_k_j_per_k_and_mole_of_atoms": 38.4, "zero_point_energy_mev_per_atom": 31.9}, "vibrations": {"method": "Our sums over the same harmonic r²SCAN+rVV10 modes and Allen–Feldman diffusivities of our DFT code, with the cells pooled. A participation ratio is 1 where all atoms share a mode's energy equally.", "known_error": "They weren't checked against measurements. In four cells of various glasses, VASP's wavenumbers agreed within about 5 cm⁻¹ (root mean square). So small a cell describes the lowest band poorly, and overstates a localised mode's participation ratio.", "columns": ["per cent of the modes", "their mean diffusivity in mm²/s", "per cent of the conductivity at 300 K", "their mean participation ratio at Γ", "per cent of the infrared intensity at Γ, by the Born charges of every cell"], "by_wavenumber_per_cm": {"0 to 50": [14.4, 0.312, 38.6, 0.38, 1.4], "50 to 100": [22.2, 0.174, 32.9, 0.4, 4.8], "100 to 150": [17.0, 0.093, 13.3, 0.33, 6.5], "150 to 200": [15.9, 0.062, 8.0, 0.22, 13.7], "200 to 250": [12.8, 0.033, 3.3, 0.16, 10.6], "250 to 300": [0.6, 0.004, 0.0, 0.03, 0.3], "300 to 350": [1.4, 0.005, 0.1, 0.03, 3.2], "350 to 400": [4.6, 0.044, 1.3, 0.05, 25.4], "400 to 450": [6.0, 0.044, 1.6, 0.06, 21.8], "450 to 500": [4.8, 0.034, 0.9, 0.06, 12.2], "500 to 550": [0.2, 0.004, 0.0, 0.03, 0.1]}}, "dielectric_response": {"method": "Perturbation theory in r²SCAN+rVV10 by our DFT code, on one shifted k-point, with the ions' part from the harmonic modes at Γ. One soft mode can dominate that part in a cell, so these are medians over every cell.", "known_error": "These weren't checked against measurements, and defect levels in a quenched cell's gap can inflate them. In 99 chalcogenide cells the electronic constant was a median 6% above that of a method in VASP, and the static one 9%.", "electronic_dielectric_constant": 5.82, "static_dielectric_constant": 10.8, "mean_born_charges_e": {"In": 2.79, "Se": -1.46, "Si": 2.39}}, "run_times": ["r²SCAN+rVV10 relaxation, perturbation theory with a field and Allen–Feldman sums in our DFT code, 6 runs (98 to 102 atoms): 782 to 1,154 s each on 16 vCPUs (AMD EPYC)."]}